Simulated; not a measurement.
{"formula": "LaNbRu2", "space_group": "P4/mmm", "property": "relaxed structure and formation energy", "method": {"name": "r²SCAN", "program": "dft", "known_error": "On alloys and other crystals with few anions or none in our tests, it missed measured formation enthalpies by 0.05 eV per atom and volumes by 1.5% on average. Its competing phases and elements may have used any of our builds. Put on one zero, their energies agreed within 0.13 meV per atom in nine of ten, but about one magnetic run in fifty ended in another state."}, "notes": ["A learned potential took the relaxation's first steps, and DFT finished it. No distortion of lower symmetry was looked for, except any that an order of spins or orbitals brings, so the crystal may be unstable against one.", "The hull is built from a list of measured and predicted phases of these elements, in the same method. Most of those were relaxed by a learned potential and then loosely by DFT, which in a few left the potential's cell as it was.", "In our tests the cohesive energies of 22 transition metals missed by 0.4 eV per atom on average, and a compound carries its elements' errors in proportion.", "The states at the Fermi level are averaged over about 0.1 eV.", "Our list of phases has no other structure of this formula, so none was compared."], "values": {"formation_energy_eV_per_atom": -0.2, "energy_above_hull_meV_per_atom": 104, "cohesive_energy_eV_per_atom": 5.94, "band_gap_eV": 0.0, "states_at_fermi_level_per_eV_per_atom": 0.83, "unenhanced_sommerfeld_coefficient_mJ_per_K2_per_mol_of_atoms": 1.96, "density_g_per_cm3": 9.59, "volume_Å3_per_atom": 18.78, "magnetic_order": "none", "dimensions_of_bonding": 3, "is_polar": false, "nearest_neighbours_Å": {"Nb–Ru": 2.69, "La–Ru": 3.16}, "neighbours": {"La": "8 Ru at 3.16 Å, 4 La at 3.19 Å and 2 Nb at 3.69 Å", "Nb": "8 Ru at 2.69 Å, 4 Nb at 3.19 Å and 2 La at 3.69 Å", "Ru": "4 Nb at 2.69 Å, 5 Ru (1 at 2.94 and 4 at 3.19 Å) and 4 La at 3.16 Å"}, "lowest_mixture_of_other_formulas": [{"formula": "Nb3Ru5", "space_group": "Pbam", "share_of_atoms": 0.5, "formation_energy_eV_per_atom": -0.292, "structure_is_from": "our own calculations"}, {"formula": "La2Ru", "space_group": "Pnma", "share_of_atoms": 0.375, "formation_energy_eV_per_atom": -0.319, "structure_is_from": "OQMD"}, {"formula": "NbRu", "space_group": "Immm", "share_of_atoms": 0.125, "formation_energy_eV_per_atom": -0.309, "structure_is_by_analogy": true}], "energy_above_that_mixture_meV_per_atom": 104}, "structure": {"cell": {"a": 3.191, "c": 7.375}, "sites": [["La", "1a", 0, 0, 0], ["Nb", "1b", 0, 0, 0.5], ["Ru", "2h", 0.5, 0.5, 0.3008]], "relaxed_in": "r²SCAN", "before_relaxation": {"source": "a calculated one from the Alexandria database", "space_group": "P4/mmm", "cell": {"a": 3.216, "c": 7.357}, "sites": [["La", "1a", 0, 0, 0], ["Nb", "1b", 0, 0, 0.5], ["Ru", "2h", 0.5, 0.5, 0.2972]]}}, "notes_on_the_results": {"notes": ["The formation energy is relative to double hcp La, bcc Nb and hcp Ru.", "No lower state came from starting with parallel or opposed spins."]}, "run_times": {"relaxation_and_ground_state": ["The learned potential PET-MAD, first guess at the structure, which DFT may not use (4 atoms): 10 s on 4 vCPUs (AMD EPYC).", "r²SCAN single point, 17 runs: from 4 s (4 atoms, 432 k-points, light settings) to 22 s (8 atoms, 256 k-points, spin-polarised, light settings) on 4 vCPUs, summing to 2.6 min.", "r²SCAN relaxation (4 atoms, 486 k-points, 5 steps): 11 s on 4 vCPUs (Intel Xeon).", "r²SCAN relaxation (4 atoms, 2,700 k-points, 5 steps): 11 s on 16 vCPUs (AMD EPYC).", "r²SCAN single point with band energies (4 atoms, 576 k-points, bands at 270 k-points): 13 s on 4 vCPUs (Intel Xeon).", "Together these used 16 vCPU-minutes."]}}